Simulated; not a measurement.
{"formula": "Mg2V2O7", "space_group": "P2_1/c", "property": "Seebeck coefficient against doping and temperature", "of": {"carriers": "electrons"}, "method": {"name": "Boltzmann equation at a constant relaxation time, on HSE06's bands with spin–orbit coupling, as our own script fitted them to its levels and r²SCAN's", "program": "The DFT code and BoltzTraP2 26.3.1", "known_error": "In our only tests with gaps over 1 eV in r²SCAN, on three oxides and TiCoSb, whose gaps reach 2.2 eV, it fell short of all 14 measured coefficients, typically by a third. Our checks add no k-points between the lines that a note describes, so a value can occasionally be off by several times what they show, above all where many bands cross near an edge, as in a supercell."}, "notes": ["Each mass is that of one parabolic band with as many electrons and the same conductivity or Seebeck coefficient.", "The values without an axis are for grains of all orientations side by side. In so low a symmetry the axes are the conductivity's principal ones, which are found anew at each doping and temperature.", "While one sign of carrier conducts, the coefficient depends on how the relaxation time changes with energy, and not on its length. The second set of values has scattering in proportion to the density of states, which in doped crystals missed measurements by more, nearly always falling short, and sometimes had the wrong sign.", "Doping only moves the Fermi level in the static crystal's bands, which is crude at 10²¹ per cm³. Phonon drag and polarons are left out, and whether the crystal can be so doped or so heated isn't calculated.", "The remaining notes are on the crystal's structure and ground state.", "In our tests on thirteen oxides of pentavalent V, the gap in r²SCAN was from 13% narrower than the measured one to 30% wider, and more often wider."], "caution": "Some of these results are doubtful; see the notes after them.", "structure": {"cell": {"a": 6.602, "b": 8.388, "c": 9.457, "beta": 100.71}, "sites": [["Mg", "4e", 0.1469, 0.1215, 0.4637], ["Mg", "4e", 0.3077, 0.1105, 0.1811], ["V", "4e", 0.1931, 0.02, 0.8143], ["V", "4e", 0.3595, 0.7419, 0.0308], ["O", "4e", 0.0288, 0.0781, 0.2472], ["O", "4e", 0.149, 0.6216, 0.9956], ["O", "4e", 0.1718, 0.1309, 0.9598], ["O", "4e", 0.2519, 0.1406, 0.6845], ["O", "4e", 0.3226, 0.6278, 0.652], ["O", "4e", 0.3917, 0.6297, 0.3767], ["O", "4e", 0.4295, 0.1307, 0.399]], "relaxed_in": "r²SCAN", "starting_structure": "a measured one from the Crystallography Open Database"}, "values": {"net_doping_per_cm3": [1e+18, 1e+19, 1e+20, 1e+21], "seebeck_coefficient_microvolt_per_K": {"300 K": [-814, -616, -418, -221], "600 K": [-879, -680, -482, -284], "900 K": [-908, -710, -511, -313]}, "seebeck_coefficient_with_scattering_by_density_of_states_microvolt_per_K": {"300 K": [-746, -547, -350, -163], "600 K": [-859, -661, -463, -270], "900 K": [-905, -707, -508, -312]}, "seebeck_coefficient_by_axis_microvolt_per_K": {"best conducting": {"300 K": [-805, -607, -408, -209], "600 K": [-865, -667, -468, -270], "900 K": [-901, -702, -504, -306]}, "second": {"300 K": [-824, -625, -427, -233], "600 K": [-885, -687, -488, -290], "900 K": [-908, -710, -511, -312]}, "third": {"300 K": [-820, -622, -424, -228], "600 K": [-898, -700, -502, -305], "900 K": [-923, -724, -526, -327]}}, "conductivity_over_relaxation_time_1e18_per_ohm_m_s": {"300 K": [0.00079, 0.0079, 0.078, 0.71], "600 K": [0.00048, 0.0048, 0.048, 0.46], "900 K": [0.00038, 0.0038, 0.038, 0.37]}, "conductivity_over_relaxation_time_by_axis_1e18_per_ohm_m_s": {"best conducting": {"300 K": [0.0011, 0.011, 0.11, 1.0], "600 K": [0.00062, 0.0062, 0.062, 0.59], "900 K": [0.00046, 0.0046, 0.046, 0.45]}, "second": {"300 K": [0.00086, 0.0086, 0.085, 0.78], "600 K": [0.00057, 0.0057, 0.056, 0.55], "900 K": [0.00045, 0.0045, 0.045, 0.44]}, "third": {"300 K": [0.00038, 0.0038, 0.037, 0.34], "600 K": [0.00026, 0.0026, 0.026, 0.25], "900 K": [0.00022, 0.0022, 0.022, 0.22]}}, "fermi_level_above_the_conduction_band_bottom_eV": {"300 K": [-0.19, -0.14, -0.08, -0.01], "600 K": [-0.44, -0.32, -0.2, -0.08], "900 K": [-0.7, -0.52, -0.34, -0.16]}, "conductivity_mass_in_electron_masses": {"300 K": [36, 36, 36, 40], "600 K": [59, 59, 59, 61], "900 K": [74, 74, 75, 76]}, "seebeck_mass_in_electron_masses": {"300 K": [12, 12, 12, 11], "600 K": [9.9, 9.9, 9.9, 9.7], "900 K": [8.3, 8.3, 8.2, 8.1]}, "highest_power_factor_over_relaxation_time_1e10_W_per_m_K2_s": {"300 K": 3.5, "600 K": 3.7, "900 K": 3.6}, "doping_at_that_power_factor_per_cm3": {"300 K": 1e+21, "600 K": 1e+21, "900 K": 1e+21}, "seebeck_coefficient_at_that_power_factor_microvolt_per_K": {"300 K": -221, "600 K": -284, "900 K": -313}, "gap_of_these_bands_eV": 4.78}, "ground_state": {"method": "r²SCAN", "program": "dft", "energy_above_hull_meV_per_atom": 0, "magnetic_order": "none"}, "notes_on_the_results": {"notes": ["The electrons are so heavy that they may hop rather than move in bands, which the calculation assumes.", "The bands are r²SCAN's, corrected by a fit to HSE06's own levels at 36 k-points. Near the edges the fit misses a point that is left out of it by about 4 meV, on average.", "The bands have a gap of 4.78 eV, against a gap of 3.56 eV in r²SCAN with spin–orbit coupling.", "Within 0.3 eV of their bottom, the conduction bands have minima at Γ (one valley), at Γ (one valley, 0.02 eV higher), at the zone-boundary point k = (0, 0, 0.5) (one valley, 0.07 eV higher), at the zone-boundary point k = (0.5, 0.5, −0.5) (one valley, 0.08 eV higher) and further off at other points. Here k is in the reciprocal axes of the conventional cell. Valleys with a barrier of under 15 meV between them count as one. Where two bands cross, the interpolation can make the crossing look like a valley.", "The sums count the calculated bands' states within 1.2 eV of the band edges, with BoltzTraP2's limit on the Fermi function's argument (fd._FD_XMAX) set to 60. For the second set, our script finds the mean squared velocity at each energy in bins of 0.005 meV, on up to eight randomly shifted k-meshes.", "BoltzTraP2 interpolated the bands from 217 k-points that symmetry leaves distinct, and misses further points near the edges by about 1 meV. The crystal's lattice planes lie up to 9.3 Å apart, so each k-point near a band edge was put on a line of 12 across the zone, at right angles to those planes. As a check, the sums were repeated with lines of half as many, and with a Fourier series that is smoother from one line to the next, each time with other random shifts. That changes the given tables of Seebeck coefficients and conductivities by 4% or less, with a coefficient's size taken as at least 86 μV/K and at most 500.", "The highest power factor is sought among the dopings of 10¹⁷ to 10²¹ per cm³ that give the coefficient the carriers' own sign, and leave the Fermi level within 0.5 eV of the gap. At 300, 600 and 900 K it is still rising at one of those limits."]}, "run_times": {"this_property": ["r²SCAN+SOC single point with band energies, 5 runs (44 atoms, 24 k-points): from 32 s (bands at 4 k-points) to 60 s (bands at 23 k-points) on 16 vCPUs (AMD EPYC), summing to 4.0 min.", "Gaussian-process model of a hybrid's correction to the bands, 3 runs: 1 to 2 s each on 4 vCPUs (AMD EPYC), summing to 5 s.", "HSE06+SOC single point with band energies, 5 runs (44 atoms, 12 k-points, bands at 6 k-points, light settings): 7.5 to 11 min each on 8 vCPUs, summing to 44 min.", "r²SCAN+SOC single point with band energies, 5 runs (44 atoms, 24 k-points): from 69 s to 4.0 min (both of those: bands at 36 k-points) on 16 vCPUs (Intel Xeon), summing to 11 min.", "BoltzTraP2, band interpolation and Boltzmann transport, 3 runs (44 atoms, 42 bands): from 35 s (112 irreducible k-points) to 38 s (217 irreducible k-points) on 4 vCPUs (AMD EPYC), summing to 1.8 min.", "BoltzTraP2, band interpolation and search for valleys (44 atoms, 42 bands, 45 irreducible k-points): 2 s on 4 vCPUs (AMD EPYC).", "Together these used 10 vCPU-hours."]}}